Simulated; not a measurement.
{"formula": "Zr3TiSb2P2", "space_group": "P3m1", "property": "orbital make-up of the electronic states", "method": {"name": "r²SCAN, with Löwdin's projections of the states", "program": "our DFT code", "known_error": "In our tests on 61 crystals, our DFT code and VASP agreed within 0.05 eV on a centre and 1 point on a share nine times in ten, but another choice of orbitals often changes a share by 10 to 60% of itself, and typically moves a centre by 0.1 eV, or by 0.3 for an early metal's d and 0.7 for a metal's p."}, "notes": ["Our DFT code projects the states on free atoms' orbitals, made orthogonal by Löwdin's method, and our own script averages over energy, so counts and shares are approximate.", "A shell's centre is the mean energy of the middle 80% of its filled states, over all its element's atoms, and its marks are the means around their 10% and 90% points. Its count includes its share of the bonds, so a formally empty shell has one too.", "Energies are from the Fermi level, and states are counted down to −17 eV. A shell may have gaps between its marks, so its centre is a mean and needn't be a level. Weight in a distant band can pull a mark far out, and the centre too.", "Densities of states are of both spins, and are converged to about 5%, except beside narrow peaks and in dips. Those at the Fermi level are averaged over about 0.1 eV, so beside a steep edge they take in its tail.", "The rest of the states lies in shells that aren't named, such as most elements' outer s, or in no orbital, as between the atoms. Most metals' empty p shells aren't projected on, so their neighbours' counts and shares take in part of that weight.", "These states are calculated without spin–orbit coupling, which would split Sb 5p."], "structure": {"cell": {"a": 3.795, "c": 13.135}, "sites": [["Zr", "1a", 0, 0, 0], ["Zr", "1a", 0, 0, 0.3014], ["Zr", "1b", "1/3", "2/3", 0.5132], ["Ti", "1b", "1/3", "2/3", 0.8022], ["Sb", "1a", 0, 0, 0.6651], ["Sb", "1b", "1/3", "2/3", 0.1507], ["P", "1c", "2/3", "1/3", 0.4073], ["P", "1c", "2/3", "1/3", 0.8924]], "relaxed_in": "r²SCAN", "starting_structure": "a calculated one from the Open Quantum Materials Database"}, "values": {"filled_shells": {"Zr 4d": {"electrons_per_atom": 3.2, "centre_eV": -2.73, "lower_mark_eV": null, "upper_mark_eV": -0.5}, "Ti 3d": {"electrons_per_atom": 3.0, "centre_eV": -2.16, "lower_mark_eV": -5.7, "upper_mark_eV": -0.4}, "Sb 5s": {"electrons_per_atom": 1.6, "centre_eV": -9.65, "lower_mark_eV": -10.4, "upper_mark_eV": -7.7}, "Sb 5p": {"electrons_per_atom": 3.6, "centre_eV": -2.9, "lower_mark_eV": -4.9, "upper_mark_eV": -1.1}, "P 3p": {"electrons_per_atom": 3.8, "centre_eV": -4.06, "lower_mark_eV": -5.4, "upper_mark_eV": -2.7}}, "states_at_the_fermi_level_per_eV_per_atom": 0.28, "mean_states_per_eV_per_atom_in_ranges_from_the_fermi_level": {"−1.5 to 0 eV": 0.48, "−0.3 to 0 eV": 0.3, "0 to 0.3 eV": 0.26, "0 to 1.5 eV": 0.59}, "shares_at_the_fermi_level_percent": {"Zr 4d": 63, "Ti 3d": 26, "Sb 5p": 4, "P 3p": 2, "Sb 5s": 1, "the rest": 5}, "states_at_the_fermi_level_per_eV_per_atom_of_its_element": {"Zr 4d": 0.47, "Ti 3d": 0.58, "Sb 5s": 0.006, "Sb 5p": 0.046, "P 3p": 0.024}}, "ground_state": {"method": "r²SCAN", "program": "our DFT code", "energy_above_hull_meV_per_atom": 8, "magnetic_order": "none"}, "notes_on_the_results": {"notes": ["Part of Zr 4d lies far down, among the s bands, which pull its lower mark down to −7.4 eV, so that isn't given as a value.", "Within 1.5 eV of the Fermi level the density of states, per eV and atom and averaged over about 0.1 eV, is highest (1.13) at +1.40 eV. Within 1.5 eV of the Fermi level it is lowest (0.24) at −0.10 eV."]}, "run_times": {"this_property": ["Our DFT code, r²SCAN single point with density of states (8 atoms, 363 k-points, 2,000-point k-mesh for the density of states): 24 s on 16 vCPUs (AMD EPYC)."]}}